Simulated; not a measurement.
{"formula": "Ca2CrZrO6", "space_group": "P2_1/c", "property": "effective masses", "method": {"name": "r²SCAN+U without spin–orbit coupling or phonons, as the bare bands' conductivity masses, averaged over each edge's carriers at 300 K", "program": "The DFT code and BoltzTraP2 26.3.1"}, "notes": ["A carrier's mass is the harmonic mean over directions.", "The distance to the next band is the least at one k-point, among the states within 0.1 eV of the edge.", "A density-of-states mass is that of one band with both spins which would hold as many carriers.", "The moments are held in their order, which a real crystal may have lost at 300 K. Another order, even of nearly the same energy, can halve or double a heavy mass.", "These masses can depend strongly on the U, and with the same U two codes differed by a quarter in one of our tests. Real carriers in such a crystal may hop as small polarons, which are left out.", "Coordinates of k are in the reciprocal axes of the conventional cell.", "The remaining notes are on the crystal's structure and ground state.", "r²SCAN+U can choose the wrong magnetic order, or give one to a crystal that really has none."], "caution": "Some of these results are doubtful; see the notes after them.", "structure": {"cell": {"a": 5.437, "b": 5.587, "c": 9.401, "beta": 124.96}, "sites": [["Ca", "4e", 0.2365, 0.0479, 0.7489], ["Cr", "2a", 0, 0, 0], ["Zr", "2d", 0.5, 0, 0.5], ["O", "4e", 0.1503, 0.2136, 0.451], ["O", "4e", 0.2357, 0.6966, 0.4553], ["O", "4e", 0.3252, 0.0259, 0.2371]], "relaxed_in": "r²SCAN+U (U = 1 eV on Cr)", "starting_structure": "a calculated one from the Alexandria database"}, "values": {"electron_mass_mₑ": 13, "electron_masses_by_direction_mₑ": {"at 16° from the normal to the bc plane": 8.1, "along b": 18, "at 16° from c": 18}, "electron_density_of_states_mass_mₑ": 5.7, "effective_density_of_conduction_states_at_300_K_per_cm3": 3.4e+20, "conduction_bottom_at": "Γ", "distance_to_the_next_conduction_band_of_its_spin_eV": 0.0, "distance_to_the_conduction_bottom_of_the_other_spin_eV": 1.38, "hole_mass_mₑ": 5.3, "hole_masses_by_direction_mₑ": {"along b": 3.5, "at 2° from a": 4.1, "at 2° from the normal to the ab plane": 25}, "hole_density_of_states_mass_mₑ": 8.1, "effective_density_of_valence_states_at_300_K_per_cm3": 5.8e+20, "valence_top_at": "zone-boundary point k = (0.5, 0.5, −0.5)", "distance_to_the_next_valence_band_of_its_spin_eV": 0.0, "distance_to_the_valence_top_of_the_other_spin_eV": 0.81}, "ground_state": {"method": "r²SCAN+U", "program": "dft", "energy_above_hull_meV_per_atom": 43, "magnetic_order": "ferromagnetic"}, "notes_on_the_results": {"notes": ["Two bands of one spin meet at the valence top.", "HSE06 puts the valence top near k = (0.46, 0.48, −0.27), so the holes' masses may differ from these.", "The gap of these bands, 0.78 eV, is well under HSE06's, 2.31, but HSE06 can overstate the gaps of such compounds, so either may be the nearer.", "The remaining notes are on the crystal's structure and ground state.", "In our tests on oxides of tetravalent or pentavalent Cr, so narrow a gap in r²SCAN with a U was typically a quarter of HSE06's. So it may be several times too narrow, though the only one that we could set against measurement was too wide."], "on_the_method": {"known_error": "We have no test on magnets or on bands as narrow as its electrons' and holes', whose masses depend strongly on the functional and the U, and whose real carriers often hop as small polarons."}}, "run_times": {"this_property": ["r²SCAN+U single point with band energies, 5 runs (20 atoms, 192 k-points, spin-polarised): from 38 s (bands at 74 k-points) to 92 s (bands at 320 k-points) on 16 vCPUs (AMD EPYC), summing to 5.9 min.", "BoltzTraP2, band interpolation and Boltzmann transport (20 atoms, 6 bands, 593 irreducible k-points): 10 s on 4 vCPUs (AMD EPYC).", "Together these used 95 vCPU-minutes."]}}